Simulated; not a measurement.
{"title": "SiH₂(g) → SiH₂*, at two neighbouring top atoms (bare C and bare C) on otherwise H-covered 4H-SiC(000-1)", "sort": "addition to dangling bonds", "process": "epitaxy on 4H-SiC from the vapour, or its doping, pretreatment or contamination", "equation": "SiH₂(g) → SiH₂*", "surface": "H-covered 4H-SiC(000-1): the face that ends in C. Each dangling bond bears H, except at the reacting site. The site is two neighbouring top atoms (C and C), which are bare. What it costs to uncover a site isn't counted. In the equation, * marks a group on the surface.", "molecules": ["silylene"], "series": [{"series": "addition to dangling bonds, as the reaction changes (crystal: 4H-SiC; face: (000-1); cover of the other sites: H; at two neighbouring top atoms (bare C and bare C))", "what_changes": "the reaction", "here": "SiH₂(g) → SiH₂*"}, {"series": "addition to dangling bonds, as the face changes (reaction: SiH₂(g) → SiH₂*; crystal: 4H-SiC; cover of the other sites: H)", "what_changes": "the face", "here": "(000-1), at two neighbouring top atoms (bare C and bare C)"}], "method": {"slab": "The slab has 8 atomic layers, and was built at the bulk's r²SCAN+rVV10 lattice constants. Its lowest two layers are held, as is the underside's ending of H. The top's reconstruction and cover were chosen, and weren't tested against others. For this record DFT relaxed all but the 36 held atoms of the slab's 118 (Si₄₈C₄₈H₂₂), in a periodic cell of 10.65 by 10.65 Å at 120° (0.98 nm²) that is 25 Å high.", "dft": "Plane-wave PAW DFT in our DFT code, with a cutoff of 510 eV (around which the plane waves fade out), a 2×2 mesh of k-points shifted from Γ by 0.5 and 0.5 of a step, Gaussian smearing of 0.02 eV and a dipole correction. Each gas is one molecule in a box, at the same cutoff. Structures were converged on r²SCAN+rVV10's own forces, to 0.03 eV/Å unless a doubt says otherwise, by our optimiser, in which a learned potential only chooses the next point. Each energy is then a single point with a search for lower electronic states, magnetic ones included. The values in HSE06-D3(BJ), rev-vdW-DF2, RPBE and ωB97M-V are such single points on r²SCAN+rVV10's structures, and not those methods' own minima or saddles. RPBE has no dispersion term, so can put a state that dispersion binds, as it does a large adsorbed molecule, far too high.", "search": "Paths were searched with the potential PET-MAD (PET-MAD-S 1.6, learned from r²SCAN without spin), with D3(BJ) added. From 1 choice of reacting atoms it relaxed 80 poses with the bonds half made, tried to climb from 1 of them to saddles, and drove the bonds from 10 other starts, and found 10 paths, repeats included. One of the lowest paths was then tried in DFT. A lower path, or another reaction altogether, may exist. Any barrier between the gas and the path's start wasn't searched for in DFT.", "zero_point_terms": "They are harmonic, from the vibrations of 10 atoms at and around the reacting bonds, with all the others held. Each is for r²SCAN+rVV10's own states, and needn't suit a method whose value is between others.", "warnings": "The optimiser's points go through the program's interface for dynamics, which can warn of a trajectory's energy whenever the search jumps to an unrelated structure. A real change of electronic state at a given structure shows against its single point, and is then listed as a doubt."}, "known_errors": ["This sort of step missed our check against measurements. Against the measured activation energy of acetylene's sticking on Si(001), with zero-point terms added and the lowest of our mechanisms, r²SCAN+rVV10 was 0.50 eV too low (311% of its size). On the same structures the error was 0.48 eV (302%) in HSE06-D3(BJ), 0.41 eV (255%) in rev-vdW-DF2, 0.01 eV (6%) in RPBE. An apparent activation energy of sticking is only a rough measure of the saddle's energy from the gas.", "In 94 random steps of this kind, a second search with two to four times the tries found a path more than 0.1 eV lower, or one with no barrier, in 6, where barriers averaged 1.0 eV. Six slower ones hadn't ended, and neither search can find a mechanism that wasn't among its routes.", "On our structures, mostly of non-metals, VASP's single points repeated 133 of r²SCAN+rVV10's barriers to 0.008 eV on average (1% of their mean size), and 159 reaction energies to 0.012 eV (1%). A finer k-mesh moved such values by under 0.01 eV on average (under 1%), and by 0.17 eV at most.", "Energies are electronic ones, extrapolated to no smearing, with no zero-point, thermal or entropy terms and no spin–orbit coupling. They hold for this slab and coverage, and the slab's size wasn't varied for this case."], "doubts": ["Some of these results are doubtful; see the notes after them."], "reacting_bonds": {"site_and_mechanism": "the Si atom bridges the two sites", "bonds_to_form": ["Si119–C6", "Si119–C1"]}, "outcome": "No barrier was found along this path. DFT followed it downhill to the reacted state. It starts 0.56 eV below the reactants apart, with the gas's nearest atom 3.0 Å from one of the surface's.", "values": [{"quantity": "barrier from the path's start to its end", "definition": "No saddle was found, in r²SCAN+rVV10. The other methods didn't test that.", "eV": {"r²SCAN+rVV10": 0.0}}, {"quantity": "reaction energy", "definition": "The energy of the path's end less that of the reactants apart. It's negative where the step releases energy. The product is the minimum in which this path ends, and may not be the lowest.", "eV": {"r²SCAN+rVV10": -5.15, "HSE06-D3(BJ)": -5.46, "rev-vdW-DF2": -5.07, "RPBE": -4.52, "ωB97M-V": -5.39}, "agreement": "The slab's 4 methods with dispersion agree on the sign, and span 0.39 eV, or 8% of r²SCAN+rVV10's value. RPBE, without dispersion, has the same sign as r²SCAN+rVV10.", "zero_point_term_to_add_eV": {"r²SCAN+rVV10": 0.2}}], "states": {"about": "All of these are r²SCAN+rVV10's, unless a key names another method. An atom's number is its place in the cell, and a bonded neighbour is any atom within about 1.3 times the sum of the covalent radii, which at a saddle can be a mere contact. Energies count from the surface before the step, with any arriving gas far away. Stiff vibrations are the harmonic ones above 1300 cm⁻¹, of the atoms around the reacting bonds alone. Atoms' moments are Hirshfeld's. A slab's gap and edges are those of the whole thin slab at its k-points, surface states and underside included, so they aren't the material's own. Those points omit Γ, so they can overstate even the slab's gap, and serve only to compare states. Where a molecule has no bound empty level, its LUMO is a state of its box. The dipole is the whole cell's, and is positive where its positive end is on top.", "in_order": [{"state": "the surface before the step", "is": "a minimum", "bonded_neighbours_Å": {"C1": "Si16 1.84, Si23 1.84, Si13 1.84", "C6": "Si16 1.84, Si20 1.84, Si17 1.84"}, "bader_charges_e": {"C1": -2.32, "C6": -2.32}, "moments_muB": {"cell": 2.0, "C1": 0.59, "C6": 0.59, "Si16": 0.11}, "gap_eV": {"r²SCAN+rVV10": 1.25, "HSE06-D3(BJ)": 1.89}, "band_edges_from_the_vacuum_eV": {"r²SCAN+rVV10": {"highest_filled": -4.38, "lowest_empty": -3.13}, "HSE06-D3(BJ)": {"highest_filled": -4.74, "lowest_empty": -2.85}}, "dipole_e_Å": 1.0}, {"state": "the arriving gas", "is": "a molecule of SiH₂", "stiff_vibrations_per_cm": [2040, 2044], "bonded_neighbours_Å": {"Si119": "H121 1.52, H120 1.52"}, "bader_charges_e": {"Si119": 1.38}, "homo_lumo_gap_eV": {"r²SCAN+rVV10": 2.58, "HSE06-D3(BJ)": 3.01}}, {"state": "the path's start", "is": "no minimum, but the point from which DFT's free relaxation began, as the potential's search placed it", "energy_eV": -0.56, "lengths_Å": {"Si119–C6": 3.51, "Si119–C1": 3.41}}, {"state": "the path's end", "is": "a minimum", "energy_eV": -5.15, "lengths_Å": {"Si119–C6": 1.94, "Si119–C1": 1.94}, "stiff_vibrations_per_cm": [2181, 2198], "bonded_neighbours_Å": {"C1": "Si16 1.89, Si13 1.90, Si23 1.92, Si119 1.94", "C6": "Si16 1.89, Si17 1.90, Si20 1.92, Si119 1.94", "Si119": "H120 1.48, H121 1.49, C1 1.94, C6 1.94, Si16 2.42"}, "bader_charges_e": {"C1": -2.86, "C6": -2.86, "Si119": 2.79, "sum over the atoms from the gas": 1.37}, "gap_eV": {"r²SCAN+rVV10": 3.22, "HSE06-D3(BJ)": 3.79}, "dipole_e_Å": 0.92, "other_bonds_since_the_reactants": "Si16–Si119 formed"}]}, "structures": {"about": "Positions in Å of the reacting groups and the atoms that hold them, with the vacuum along +z. The slab is periodic in its plane, so two bonded atoms may be printed a cell apart. The minima and saddles are r²SCAN+rVV10's.", "the path's start": "C1 3.55 0.02 15.53; C6 3.54 3.09 15.51; Si13 1.75 0.01 15.07; Si16 4.45 1.56 15.07; Si17 1.76 3.08 15.06; Si20 4.44 4.63 15.07; Si23 4.44 -1.54 15.08; Si119 3.32 1.46 18.62; H120 2.36 0.40 19.12; H121 4.55 0.85 19.24", "the path's end": "C1 3.55 0.14 15.72; C6 3.55 2.93 15.72; Si13 1.78 0.02 15.05; Si16 4.49 1.54 14.87; Si17 1.78 3.05 15.05; Si20 4.42 4.55 15.15; Si23 4.42 -1.47 15.15; Si119 3.49 1.54 17.07; H120 2.31 1.53 17.98; H121 4.65 1.54 18.01"}, "notes_on_the_results": {"doubts": ["The total spin changes between the path's start and the path's end. The crossing between the spin states wasn't calculated, and may lie higher or slow the step.", "The single point of the arriving gas has a force of 0.24 eV/Å, where the run that made its structure had 0.01.", "The program warned of the electronic state or energy of the path's start (changed order)."]}, "run_times": ["relaxations with the learned potential PET-MAD and D3(BJ) (118 atoms): 44 s on 8 vCPUs (AMD EPYC).", "r²SCAN+rVV10 relaxation in our DFT code, with the learned potential PET-MAD choosing the steps, 5 runs (118 atoms): 58 to 169 s each on 16 vCPUs (AMD EPYC, Intel Xeon).", "r²SCAN+rVV10 single point in our DFT code, with a search for lower electronic states, 7 runs (118 to 121 atoms): 68 to 724 s each on 16 vCPUs (AMD EPYC, Intel Xeon).", "search for the step's paths with the learned potential PET-MAD and D3(BJ) (121 atoms): 292 s on 16 vCPUs (AMD EPYC).", "r²SCAN+rVV10 relaxation of a molecule in our DFT code, with the learned potential PET-MAD choosing the steps (3 atoms): 16 s on 8 vCPUs (AMD EPYC).", "r²SCAN+rVV10 single point of a molecule in our DFT code, with a search for lower electronic states (3 atoms): 55 s on 8 vCPUs (AMD EPYC).", "r²SCAN+rVV10 search for saddles and their ends in our DFT code, with the learned potential PET-MAD choosing the steps (121 atoms): 10,999 s on 16 vCPUs (Intel Xeon).", "rev-vdW-DF2 single point of a molecule in our DFT code, with a search for lower electronic states (3 atoms): 14 s on 8 vCPUs (AMD EPYC).", "RPBE single point of a molecule in our DFT code, with a search for lower electronic states (3 atoms): 8 s on 8 vCPUs (AMD EPYC).", "HSE06-D3(BJ) single point of a molecule in our DFT code, with a search for lower electronic states (3 atoms): 20 s on 8 vCPUs (AMD EPYC).", "ωB97M-V single point of a molecule in our DFT code, with a search for lower electronic states (3 atoms): 45 s on 8 vCPUs (AMD EPYC).", "rev-vdW-DF2 single point in our DFT code, with a search for lower electronic states, 2 runs (118 to 121 atoms): 56 to 137 s each on 16 vCPUs (AMD EPYC, Intel Xeon).", "RPBE single point in our DFT code, with a search for lower electronic states, 2 runs (118 to 121 atoms): 41 to 194 s each on 16 vCPUs (AMD EPYC, Intel Xeon).", "HSE06-D3(BJ) single point in our DFT code, with a search for lower electronic states (118 atoms): 16 s on one H200.", "ωB97M-V single point in our DFT code, with a search for lower electronic states (118 atoms): 40 s on one H200.", "HSE06-D3(BJ) single point in our DFT code, with a search for lower electronic states (121 atoms): 603 s on 16 vCPUs (Intel Xeon).", "ωB97M-V single point in our DFT code, with a search for lower electronic states (121 atoms): 836 s on 16 vCPUs (AMD EPYC).", "r²SCAN+rVV10 force constants by finite differences in our DFT code, 2 runs (118 to 121 atoms): 348 to 549 s each on 16 vCPUs (AMD EPYC).", "r²SCAN+rVV10 force constants by finite differences in our DFT code (3 atoms): 43 s on 8 vCPUs (AMD EPYC)."]}